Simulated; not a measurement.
{"formula": "Y4CoNi3", "space_group": "Pmm2", "property": "relaxed structure and formation energy", "method": {"name": "r²SCAN", "program": "dft", "known_error": "On magnetic metals in our tests, it missed measured formation enthalpies by 0.08 eV per atom and volumes by 2% on average. Its competing phases and elements may have used any of our builds. Put on one zero, their energies agreed within 0.13 meV per atom in nine of ten, but about one magnetic run in fifty ended in another state."}, "notes": ["A learned potential took the relaxation's first steps, and DFT finished it. No distortion of lower symmetry was looked for, except any that an order of spins or orbitals brings, so the crystal may be unstable against one.", "The hull is built from a list of measured and predicted phases of these elements, in the same method. Most of those were relaxed by a learned potential and then loosely by DFT, which in a few left the potential's cell as it was.", "In our tests the cohesive energies of 22 transition metals missed by 0.4 eV per atom on average, and a compound carries its elements' errors in proportion.", "The states at the Fermi level are averaged over about 0.1 eV.", "A label such as Y1 counts that element's sites, in the structure's order.", "The formation energy is relative to hcp Y (ferromagnetic in r²SCAN, unlike the real metal; the moments lower that metal by about 40 meV per Y atom), ferromagnetic fcc Co (lower in r²SCAN than its usual form) and ferromagnetic fcc Ni.", "Our list of phases has no other structure of this formula, so none was compared.", "r²SCAN puts the magnetic metals Cr, Fe and Co too low in energy beside many of their compounds, so one that has been made can seem unstable, most of all where that element is among its competing phases. In our tests, the formation energies of CoSb, Co₂P, Zr₂Co, HfCo₂, FeGe, FeSi and Cr₃Si lay about 0.1 to 0.2 eV per atom above measured ones, but those of Pt's alloys with Cr or Fe (CrPt₃, FePt, FePt₃ and Fe₃Pt) lay about as far below.", "r²SCAN can give a metal moments that are too large, or that the real one lacks, and can choose the wrong order."], "values": {"formation_energy_eV_per_atom": -0.281, "energy_above_hull_meV_per_atom": 28, "cohesive_energy_eV_per_atom": 4.68, "band_gap_eV": 0.0, "states_at_fermi_level_per_eV_per_atom": 0.72, "unenhanced_sommerfeld_coefficient_mJ_per_K2_per_mol_of_atoms": 1.69, "density_g_per_cm3": 6.01, "volume_Å3_per_atom": 20.41, "magnetic_order": "antiferromagnetic", "kind_of_order_is_decided_in_this_method": true, "net_moment_μB_per_formula_unit": 0.0, "dimensions_of_bonding": 3, "is_polar": true, "nearest_neighbours_Å": {"Co–Ni": 2.41, "Ni–Ni": 2.44, "Y–Ni": 2.85, "Y–Co": 2.89}, "neighbours": {"Y1": "6 Ni (4 at 2.86 and 2 at 2.93 Å), 1 Co at 3.26 Å and 6 Y (2 at 3.57 and 4 at 3.63 Å)", "Y2": "7 Ni (4 at 2.85, 2 at 2.91 and 1 at 3.17 Å) and 6 Y (2 at 3.57 and 4 at 3.63 Å)", "Y3": "5 Ni (4 at 2.87 and 1 at 3.13 Å), 2 Co at 2.91 Å and 6 Y (4 at 3.63 and 2 at 3.66 Å)", "Y4": "4 Co at 2.89 Å, 3 Ni (2 at 2.98 and 1 at 3.14 Å) and 6 Y (4 at 3.63 and 2 at 3.66 Å)", "Co": "2 Ni at 2.41 Å (110° apart) and 7 Y (4 at 2.89, 2 at 2.91 and 1 at 3.26 Å)", "Ni1": "2 Co at 2.41 Å (110° apart) and 7 Y (4 at 2.87, 2 at 2.98 and 1 at 3.17 Å)", "Ni2 and Ni3": "2 Ni at 2.44 Å (108° apart) and 7 Y at 2.85 to 3.14 Å"}, "shortest_distances_of_other_pairs_Å": {"Co–Co": 3.84}, "lowest_mixture_of_other_formulas": [{"formula": "YNi", "space_group": "Pnma", "share_of_atoms": 0.75, "formation_energy_eV_per_atom": -0.374, "structure_is_from": "the Materials Project"}, {"formula": "YCo", "space_group": "R-3m", "share_of_atoms": 0.25, "formation_energy_eV_per_atom": -0.116, "structure_is_from": "the Materials Project"}], "energy_above_that_mixture_meV_per_atom": 28}, "structure": {"cell": {"a": 3.838, "b": 3.944, "c": 10.788}, "sites": [["Y", "1a", 0, 0, 0], ["Y", "1b", 0, 0.5, 0.2755], ["Y", "1c", 0.5, 0, 0.4954], ["Y", "1d", 0.5, 0.5, 0.7811], ["Co", "1a", 0, 0, 0.6979], ["Ni", "1b", 0, 0.5, 0.5695], ["Ni", "1c", 0.5, 0, 0.2056], ["Ni", "1d", 0.5, 0.5, 0.0724]], "relaxed_in": "r²SCAN", "before_relaxation": {"source": "a calculated one from the Alexandria database", "space_group": "Pmm2", "cell": {"a": 3.834, "b": 4.041, "c": 10.445}, "sites": [["Y", "1a", 0, 0, 0], ["Y", "1b", 0, 0.5, 0.2848], ["Y", "1c", 0.5, 0, 0.5057], ["Y", "1d", 0.5, 0.5, 0.7855], ["Co", "1a", 0, 0, 0.7116], ["Ni", "1b", 0, 0.5, 0.576], ["Ni", "1c", 0.5, 0, 0.2142], ["Ni", "1d", 0.5, 0.5, 0.0759]]}}, "notes_on_the_results": {"notes": ["The relaxed crystal is itself among the listed phases, one from Alexandria."]}, "run_times": {"relaxation_and_ground_state": ["The learned potential PET-OMat, first guess at the structure, which DFT may not use (8 atoms): 7 s on 4 vCPUs (AMD EPYC).", "r²SCAN single point, 7 runs (8 atoms): from 19 s (288 k-points, light settings) to 48 s (300 k-points, spin-polarised, light settings) on 4 vCPUs (AMD EPYC), summing to 4.2 min.", "r²SCAN single point, 12 runs (spin-polarised): from 14 s (16 atoms, 147 k-points, light settings) to 2.3 min (32 atoms, 154 k-points) on 16 vCPUs (AMD EPYC), summing to 9.1 min.", "r²SCAN relaxation, 2 runs (spin-polarised): 52 s (8 atoms, 240 k-points, 6 steps) and 85 s (16 atoms, 308 k-points, 5 steps) on 16 vCPUs (AMD EPYC).", "r²SCAN single point with band energies (16 atoms, 308 k-points, bands at 154 k-points, spin-polarised): 1.7 min on 16 vCPUs (AMD EPYC).", "Together these used 3.8 vCPU-hours."]}}